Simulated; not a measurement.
{"formula": "MgPdAu6", "space_group": "Fmmm", "property": "electric field gradients and quadrupole couplings", "method": {"name": "r²SCAN", "program": "our DFT code", "known_error": "These runs use's own PAW data, which differ from the ground state's."}, "notes": ["The gradients are for atoms at rest. Vzz is the tensor's principal value of largest size. A coupling is the size of eQVzz/h, for the isotope's tabulated quadrupole moment Q (Stone, IAEA, INDC(NDS)-0833, 2021). A site's number counts its element's sites in the structure's order.", "Spin–orbit coupling is left out, which can move the gradients at and beside Au. In our tests it moved some heavy elements' by next to nothing, and Bi's in Bi₂Se₃ by over half."], "caution": "Some of these results are doubtful; see the notes after them.", "values": {"sites": {"Mg": {"Vzz_1e21_V_per_m2": -0.13, "asymmetry": 0.86, "isotope": "25Mg", "quadrupole_coupling_size_MHz": 0.605, "highest_NQR_line_MHz": 0.164}, "Pd": {"Vzz_1e21_V_per_m2": 4.83, "asymmetry": 0.4, "isotope": "105Pd", "quadrupole_coupling_size_MHz": 77.1, "highest_NQR_line_MHz": 22.5}, "Au1": {"Vzz_1e21_V_per_m2": -3.18, "asymmetry": 0.84, "Vzz_axis": "along a (towards a neighbouring Au)", "isotope": "197Au", "quadrupole_coupling_size_MHz": 42.1, "highest_NQR_line_MHz": 23.4}, "Au2": {"Vzz_1e21_V_per_m2": 8.08, "asymmetry": 0.62, "Vzz_axis": "at 90° to its shortest bond (to Au)", "isotope": "197Au", "quadrupole_coupling_size_MHz": 107, "highest_NQR_line_MHz": 56.7}}}, "structure": {"cell": {"a": 5.768, "b": 8.113, "c": 11.663}, "sites": [["Mg", "4a", 0, 0, 0], ["Pd", "4b", 0, 0, 0.5], ["Au", "8i", 0, 0, 0.2518], ["Au", "16j", 0.25, 0.25, 0.1219]], "relaxed_in": "r²SCAN", "starting_structure": "a calculated one from the Alexandria database"}, "ground_state": {"method": "r²SCAN", "program": "our DFT code", "energy_above_hull_meV_per_atom": 19, "magnetic_order": "none"}, "notes_on_the_results": {"notes": ["At Au1, a coarser mesh of k-points changes the gradient by 7%.", "By Löwdin's projections in our DFT code, Au1's d orbitals hold 9.78 electrons, and dxy + dx²−y² − (dxz + dyz)/2 − dz² is +0.01, with z along the axis of Vzz; Au2's d orbitals hold 9.78 electrons, and dxy + dx²−y² − (dxz + dyz)/2 − dz² is 0.00, with z along the axis of Vzz. These counts move charge from anions to cations, so they compare only between sites with like neighbours, and to about 0.03 electron. A positive imbalance makes Vzz more positive, but uneven p orbitals, which aren't counted, often outweigh it.", "The gradient at Pd is what is left of large parts that cancel. In our repeats of gradients over 0.3 × 10²¹ V/m² that passed our other checks, our DFT code's and VASP's sizes differed by over a quarter at 3 of 36 sites of Pd.", "The gradient at Au1 and Au2 is less sure than the known error says. Those of linear gold(I) were 11 to 38% too small, and those of square-planar gold(III) up to 1.9 mm/s off, most of all where the measured one is near zero.", "At Mg and Pd, a coarser mesh of k-points may change the gradient by up to a quarter, or by 0.04 × 10²¹ V/m² where it is small.", "Where the asymmetry is near 1, Vzz's sign and axis say little.", "The remaining notes are on the crystal's structure and ground state.", "Another structure of this formula, one built by analogy with a form of MgPtAu₆, in space group I4/mmm, lies 13 meV per atom below the crystal."]}, "run_times": {"this_property": ["Our DFT code, r²SCAN single point with electric field gradients (8 atoms, 2,880 k-points): 81 s on 4 vCPUs (Intel Xeon).", "Our DFT code, r²SCAN single point with electric field gradients on a coarser k-mesh as a check (8 atoms, 1,440 k-points): 2.0 min on 4 vCPUs (Intel Xeon).", "Our DFT code, r²SCAN single point (8 atoms, 720 k-points): 42 s on 4 vCPUs (AMD EPYC).", "Together these used 16 vCPU-minutes."]}}